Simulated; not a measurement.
{"fragment": "CH2CCH", "formula": "C3H3", "face": "RhAl(110)", "about": "Part of a network of reactions for the thermal atomic layer deposition of RhAl on itself. The slab was cut from the crystal at rev-vdW-DF2's lattice (a = 2.990 Å), and is 6.4 Å thick, with its lowest 50% of atoms held and Al and Rh outermost. In rev-vdW-DF2 it had the lowest surface energy of 8 endings of 5 low-index faces that aren't polar, each in its smallest cell, at chemical potentials midway between those of the film's equilibria with its two neighbouring solids. In rev-vdW-DF2's tests of this slab with Cl, CO and an adatom, a finer k-mesh than the energies' moved an energy of adsorption by up to 0.04 eV (2.3%), a wider cell (where the site was the same) by 0.009 eV (0.5%), and more held layers by 0.06 eV (3.7%), where the percentages are of those energies' mean size.", "method": "Plane-wave PAW DFT. rev-vdW-DF2 made the structures and vibrations, from starts that learned potentials proposed, and r²SCAN+rVV10, optB88-vdW and RPBE are single points on those structures. optB88-vdW is close kin to rev-vdW-DF2, so their agreement shows little, and RPBE has no dispersion, so it binds large fragments too weakly. A star marks what is adsorbed. Each fragment is alone in its cell on a clean face, where a film that grows is crowded and rough. Energies are electronic, with no zero-point energy unless they say so. The slab is Al32Rh32, with its lowest 32 atoms held, in a cell of 1.01 nm² by 22.5 Å, with a dipole correction. Its k-mesh is 2×2 shifted for structures and 3×3 for energies, which are extrapolated from a Gaussian smearing of 0.2 eV. Each energy had a search for lower electronic states. rev-vdW-DF2's also tested for a magnet, and the other methods have spin only where it found one. Free molecules and solids were relaxed in rev-vdW-DF2 too, in cells and meshes of their own, and each method has one cutoff for them and the slab. Atoms count as bonded within 1.22 times the sum of their covalent radii plus 0.1 Å, and hollows of different stacking aren't told apart. Wavenumbers are with the slab held still, so by the reduced mass the stretch of a bond to one of its atoms is too low, by up to about half where that atom is much the lighter.", "search": "The learned potential PET-MAD relaxed 112 starts, which were made by docking it at random sites. It then tried 64 changes to the lowest. Another learned potential relaxed 144 more starts. DFT relaxed 4 of the proposed structures.", "known_errors": ["Against 9 binding energies of H, O and small molecules on Ru, Rh and Ir, derived from measurements, the mean absolute error was 0.33 eV (29% of the mean size) in rev-vdW-DF2, 0.49 (43%) in r²SCAN+rVV10, 0.33 (29%) in optB88-vdW and 0.29 (25%) in RPBE. In rev-vdW-DF2, all of them were too strong. RPBE's error is mostly that of NH₃ and two alkanes, which it binds too weakly or not at all. In rev-vdW-DF2, 7 differences between them of over 0.2 eV (0.61 on average) were 25% off, and 100% had the right sign. So rev-vdW-DF2 missed our pass mark (0.2 eV and 25%, with differences under 50% off and 85% right in sign). Trends between faces are barely tested. No measured case had a halogen, a precursor or a large ligand, or was on Mo or a compound.", "A random 75 early fragments were searched again, about three times as hard and from another seed. In rev-vdW-DF2 that found a state over 0.1 eV lower (3% of a mean formation energy) in 6 of them, by at most 0.8 eV. The larger ones among them had had about 50 to 65 starts on PET-MAD, where later ones have 112."], "formation_energy_eV": {"reaction": "3 CH4(g) → CH2CCH* + 4.5 H2(g)", "rev-vdW-DF2": 3.29, "r²SCAN+rVV10": 3.54, "optB88-vdW": 3.37, "RPBE": 4.31, "range": "1.02 eV, 28% of their mean size (0.25 eV without RPBE)", "signs": "agree"}, "in_rev-vdW-DF2": {"bonded": "C to 2 Al and 1 Rh (×2); C to 1 Rh", "bonds_to_the_slab_Å": {"C1–Rh(s)": [2.13], "C1–Al(s)": [2.29, 2.29], "C3–Rh(s)": [2.06], "C3–Al(s)": [2.3, 2.3], "C4–Rh(s)": [2.21]}, "own_bonds_Å": {"C1–H2": 1.1, "C1–C3": 1.38, "C3–C4": 1.41, "C4–H5": 1.09, "C4–H6": 1.09}, "bader_charge_e": -0.98, "bader_charges_e": {"C1": -0.5, "H2": 0.07, "C3": -0.58, "C4": -0.08, "H5": 0.06, "H6": 0.06}, "work_function_eV": {"clean": 5.05, "with_it": 4.49}, "d_band_centre_of_the_bonded_atoms_when_clean_eV": -1.61, "largest_move_of_a_slab_atom_Å": 0.12, "wavenumbers_cm-1": "142 234 240 295 361 400 559 665 802 862 932 988 1071 1383 1525 3001 3019 3101", "poses_and_their_eV_above_it_on_the_structures_mesh": [["C to 2 Al and 1 Rh (×2); C to 1 Rh", 0.0], ["C to 1 Al and 1 Rh (×2); C to 1 Rh", 0.38], ["C to 1 Al and 1 Rh; C to 2 Rh; C to 1 Rh", 0.46], ["C to 1 Al and 2 Rh (×2); C to 1 Al", 0.73]], "structure_Å": "C1 0.00 0.00 1.45; H2 -0.38 0.27 2.45; C3 1.12 -0.80 1.43; C4 2.13 -1.51 2.12; H5 2.94 -0.95 2.59; H6 1.87 -2.46 2.59; Al(s) -0.38 -1.66 -0.08; Al(s) 1.44 0.91 -0.08; Rh(s) -1.17 0.83 -0.13; Rh(s) 2.27 -1.61 -0.08"}, "run_times": ["a search for a fragment's poses with the learned potential PET-MAD (70 atoms): 281 s on 16 vCPUs (Intel Xeon).", "relaxations with a learned potential, and not DFT (70 atoms): 16 s on one shared H100.", "rev-vdW-DF2 relaxation of a slab, 5 runs (64 to 70 atoms): 21 to 183 s each on 16 vCPUs (AMD EPYC, Intel Xeon).", "rev-vdW-DF2 single point on a slab, with a search for lower electronic states, 3 runs (64 to 70 atoms): 12 to 217 s each on 16 vCPUs (AMD EPYC, Intel Xeon).", "r²SCAN+rVV10 single point on a slab, with a search for lower electronic states, 2 runs (64 to 70 atoms): 55 to 79 s each on 16 vCPUs (AMD EPYC).", "optB88-vdW single point on a slab, with a search for lower electronic states, 2 runs (64 to 70 atoms): 19 to 32 s each on 16 vCPUs (AMD EPYC).", "RPBE single point on a slab, with a search for lower electronic states, 2 runs (64 to 70 atoms): 16 to 21 s each on 16 vCPUs (AMD EPYC).", "rev-vdW-DF2 force constants of an adsorbate by finite differences in the DFT code (70 atoms): 269 s on 16 vCPUs (AMD EPYC)."]}